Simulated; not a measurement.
{"formula": "Na2La2Ti3O10", "space_group": "I4/mmm", "property": "electronic permittivity and Born charges", "method": {"name": "HSE06 perturbation theory, with the ions held, on the structure from r²SCAN", "program": "dft", "known_error": "In our tests of HSE06 on 19 crystals without moments, the electronic permittivity was typically 2% from the measured one, and at worst 35% too low."}, "notes": ["The indices and the reflectance, at normal incidence, hold well below the gap and above the vibrations, and the polarisability is by Clausius and Mossotti's relation. A single permittivity is a mean over directions, and the single index and the reflectance follow from the mean electronic permittivity. The principal indices are listed lowest first, and the birefringence is their spread.", "Tensors have x along a and y in the plane of a and b, and a Born tensor is that of the atom at its site's listed position, with a row for each direction of the field. An element's sites are numbered in the structure's order.", "The structure's stability wasn't tested in HSE06.", "The remaining notes are on the crystal's structure and ground state.", "The gap in r²SCAN is typically 20 to 30% too narrow, by our tests."], "values": {"electronic_permittivity": 4.28, "refractive_index": 2.07, "principal_refractive_indices": [1.99, 2.107, 2.107], "birefringence": 0.117, "reflectance_below_the_gap": 0.121, "electronic_polarisability_Å3_per_formula_unit": 26.3, "electronic_permittivity_tensor": [[4.44, 0, 0], [0, 4.44, 0], [0, 0, 3.96]], "born_charges_e": [{"site": "Na", "mean": 1.28, "tensor": [[1.1, 0, 0], [0, 1.1, 0], [0, 0, 1.63]]}, {"site": "La", "mean": 3.97, "tensor": [[4.33, 0, 0], [0, 4.33, 0], [0, 0, 3.24]]}, {"site": "Ti1", "mean": 5.86, "tensor": [[6.53, 0, 0], [0, 6.53, 0], [0, 0, 4.52]]}, {"site": "Ti2", "mean": 4.99, "tensor": [[5.22, 0, 0], [0, 5.22, 0], [0, 0, 4.52]]}, {"site": "O1", "mean": -2.97, "tensor": [[-2.09, 0, 0], [0, -5.29, 0], [0, 0, -1.55]]}, {"site": "O2", "mean": -2.69, "tensor": [[-2.48, 0, 0], [0, -2.48, 0], [0, 0, -3.1]]}, {"site": "O3", "mean": -2.09, "tensor": [[-1.21, 0, 0], [0, -1.21, 0], [0, 0, -3.85]]}, {"site": "O4", "mean": -2.7, "tensor": [[-2.17, 0, 0], [0, -4.37, 0], [0, 0, -1.57]]}]}, "structure": {"cell": {"a": 3.843, "c": 28.59}, "sites": [["Na", "4e", 0, 0, 0.2886], ["La", "4e", 0, 0, 0.4246], ["Ti", "2a", 0, 0, 0], ["Ti", "4e", 0, 0, 0.1485], ["O", "4c", 0, 0.5, 0], ["O", "4e", 0, 0, 0.0674], ["O", "4e", 0, 0, 0.2092], ["O", "8g", 0, 0.5, 0.134]], "relaxed_in": "r²SCAN", "starting_structure": "a measured one from the Crystallography Open Database"}, "ground_state": {"method": "r²SCAN", "program": "dft", "energy_above_hull_meV_per_atom": 6, "magnetic_order": "none"}, "run_times": {"this_property": ["HSE06 single point (17 atoms, 25 k-points): 14 s on 16 vCPUs (AMD EPYC).", "HSE06 DFPT permittivity and Born charges with their ground state (17 atoms, 25 k-points, further k-points of its own for the field's response): 68 s on 16 vCPUs (AMD EPYC).", "Together these used 22 vCPU-minutes."]}}